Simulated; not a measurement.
{"formula": "Y3Ti2Al9", "space_group": "Immm", "property": "magnetic moments under pressure", "method": {"name": "r²SCAN, from cells of slightly less and more volume with the shape and atoms relaxed, at 0 K", "program": "dft", "known_error": "In our tests of r²SCAN on three strongly magnetic metals, the net moment's fall with pressure was within 12% of the measured one in two of them, but three times too small in YFe₂, and in 29 crystals whose d ln m/d ln V was 1 or more, another meta-GGA found no magnetic order in half, and typically differed by a factor of two in the rest."}, "caution": "The crystal's structure or ground state is in some doubt; see the notes after the results.", "structure": {"cell": {"a": 4.33, "b": 9.617, "c": 13.228}, "sites": [["Y", "2a", 0, 0, 0], ["Y", "4i", 0, 0, 0.2995], ["Ti", "4h", 0, 0.1807, 0.5], ["Al", "2d", 0.5, 0, 0.5], ["Al", "8l", 0, 0.2818, 0.1339], ["Al", "8l", 0, 0.3616, 0.3416]], "relaxed_in": "r²SCAN", "starting_structure": "a calculated one from the Alexandria database"}, "values": {"log_moment_slope_with_log_volume": 1.8, "hydrostatic_bulk_modulus_GPa": 86.5}, "ground_state": {"method": "r²SCAN", "program": "dft", "energy_above_hull_meV_per_atom": 88, "magnetic_order": "antiferromagnetic"}, "notes_on_the_results": {"notes": ["With 2% less and more volume (steps of 0.02 in ln V), and the shape and atoms relaxed, in the same magnetic order, the pressure changes by +1.80 and −1.66 GPa, which is a bulk modulus of 86.5 GPa. Each 1% of volume changes a by 0.27%, b by 0.37% and c by 0.36%.", "The integral of the spin density's size, which is 0.20 μB per atom, changes by −3.57% when squeezed and by +3.65% when stretched, so d ln m/d ln V is 1.80.", "The remaining notes are on the crystal's structure and ground state.", "Only some starts reach its moments, and DFT often gives such a metal moments that the real one lacks, so this one's may not be real."]}, "run_times": {"this_property": ["r²SCAN relaxation in a fixed cell, 6 runs (28 atoms, 162 k-points, spin-polarised): from 31 s (2 steps) to 3.1 min (4 steps) on 16 vCPUs, summing to 11 min."]}}